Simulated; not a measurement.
{"subject": "A step of wet etching: the Si–Si bond of Si(OH)₃–SiH(SiH₃)₂, attacked in water by peracetic acid, as an oxidant, with 3 further water molecules", "context": "The cluster is a free molecule that stands for one site of silicon, with no lattice to hold it. The etchant is met in mixtures of HF, H₂O₂ and acetic acid. Clusters and etchants are crossed systematically, so this needn't be a workable etch, and one step's rate isn't a film's etch rate.", "cluster_smiles": "O[Si:1](O)(O)[SiH:2]([SiH3])[SiH3]", "etchant_smiles": "[OH:3][O:4]C(C)=O", "numbered_atoms": "1 is the centre, 2 leaves it, and 3 or an atom like it attacks, and parts from 4. Protons on N, O, S and halogens are free to move, so the names are of the starting forms.", "total_charge": 0, "method": {"search": "A learned potential (OrbMol-v2), with a correction for the solvent that we fitted to DFT, searched at random for the complexes, intermediates and saddles, with protons passing directly or by way of the other molecules. It kept only paths on which the named etchant breaks the named bond, though a water may bind the centre too, and which leave the cluster's other bonds whole. So an attack by another of the molecules, on another bond or on a capping group may be faster. Most of that search ran on a quicker network that we taught to copy the potential, which then refined the lowest. All structures are closed shells, so no path by way of radicals, or of the solid's own electrons and holes, was searched.", "structures_and_vibrations": "B3LYP-D4 in PySCF, in a C-PCM continuum of water with SMD's radii (but at least 2 Å for metals), then converged the lowest candidates, followed each saddle downhill to both its ends by relaxations in short steps, and gave the vibrations, by differences of its forces. Its basis is def2-SVP on H to F, and def2-TZVP on heavier atoms without the main groups' f functions, with diffuse functions on N, chalcogens and halogens. Every structure, vibration and energy here is from DFT or beyond. ", "energies": "Final energies are single points by PySCF, in the def2-TZVPD basis with density fitting, in SMD's continuum of water at 25 °C, with SMD18's radii for Br and I and at least 2 Å for each metal. Elements past Kr have def2's scalar-relativistic core potentials, and there is no other relativity, no spin–orbit coupling and no counterpoise correction. The second continuum is C-PCM, with 1.2 times the van der Waals radii (1.32 Å for H, and at least 2.4 Å for metals) and no surface tensions. The values in a vacuum are on the same structures. There most ions with two or more negative charges don't bind their last electrons, which only the basis holds in. CCSD(T) is a composite estimate of its basis limit in a vacuum, with ωB97M-V's solvation energy added: Hartree–Fock in quadruple zeta, MP2's correlation extrapolated from triple and quadruple zeta (both by PySCF), and Psi4's DLPNO-CCSD(T) less its local MP2 in triple zeta, with its normal cut-offs, but for a tight one on pairs and looser ones on triples. The bases are jun-cc-pV(n+d)Z for H, B to F and Al to Cl, cc-pwCVnZ for the d block, and aug-cc-pwCVnZ less its highest diffuse shell for the heavier p block, with core potentials from Cu on. The d block's outer cores and the heavier p block's d shells are correlated, and other cores are frozen. On 14 small reactions of ours, the local approximation was 0.014 eV (0.6% of their mean size) from canonical CCSD(T) on average, and at most 0.04 eV (3%), and bound every complex a little too weakly.", "charges_and_bond_orders": "Charges, Wiberg's bond orders (both in intrinsic atomic orbitals) and frontier levels are ωB97M-V's in SMD. Atoms are numbered by their lines in that point's own structure, and angles are in degrees.", "free_energies": "A free energy adds to each method's energy the zero-point and thermal terms of a rigid rotor and harmonic oscillator, with Grimme's free-rotor entropy for soft modes, at 1 mol/L. Each state is the lowest arrangement that was found for it, with no symmetry number or entropy of conformers, so values are for one bond. Changes of conformer and of hydrogen bonds, the moves of protons away from an intermediate's centre or within the reactants' and products' complexes, and a metal's uptake of water are all taken to be fast.", "barriers_and_rates": "The barrier is the largest rise in free energy along the path, from the separate reactants, their complex, or any intermediate that is reached before that rise's top. B3LYP-D4, with estimated thermal terms, judges which minima off the path are so reached. But where such a minimum seemed deep enough to raise the barrier, and its way in lay within about 30 kJ/mol of that top, ωB97M-V at 25 °C settles it for all methods. Every method's barrier is along the path that is lowest by ωB97M-V, which needn't be its own lowest. Rates are Eyring's, with no tunnelling or recrossing. The continuum is that of pure water at 25 °C at every temperature, which is a rough stand-in for a hot or concentrated bath, and its own entropy is counted in the energy. Bringing molecules together costs a gas's entropy here, so a barrier from the separate reactants probably grows too fast with temperature, by roughly 15 kJ/mol in 100 K, and these rates give no reliable activation energy."}, "known_errors": "These calculations missed their check against measurements, in every method. On 31 measured rates of molecules in water, ωB97M-V's barriers are 13 kJ/mol (17%) off on average, which is over a hundredfold in rate. It orders 49 of 53 clearly different pairs of molecules' rates rightly, but its differences are about as far off as the measured ones are large. Against 19 etch rates of Si, Ge and their compounds, each taken as one site's barrier, it's 27 kJ/mol (30%) off, and orders only 16 of 21 clear pairs rightly, so it doesn't predict selectivities. Its 22 activation energies are 30 kJ/mol (51%) too low on average. No molecule tested an oxidation, fluoride's attack on Si, or any bond of Si or Ge but Si–O, and nothing tested HfO₂, ZrO₂, a low-k film or any III–V compound but AlN. For Si–Si and Si–H bonds, ωB97M-V's barriers are 4 kJ/mol (5%) off on average against five etch rates of silicon, in baths with no oxidant. In our oxidations by peroxides, ωB97M-V is on average 14 kJ/mol (about 12% of the barrier) above CCSD(T) at 100 highest saddles whose O–O is over 1.7 Å, by up to 49, but on average level with it at 292 shorter ones. So a barrier with a long O–O is probably too high, and its choice between two mechanisms with unlike O–O lengths is unreliable. The products' complex is the lowest oxidised form that was found, which may lie further steps beyond the last saddle. In our own tests, three new searches in place of the one, with an earlier and less thorough way of following them up, moved 102 barriers by 4 kJ/mol (6%) on average, 13 of them by over 10, and by at most 26. Converging and vibrating the structures again in a triple-zeta basis on every atom moved 21 smaller cases' barriers by 1.2 kJ/mol (1.4%) on average, and by at most 4. The forces leave out the grid's response. Adding it, on a finer grid, moved 34 structures' free energies by 0.3 kJ/mol on average (0.4% of a typical barrier), and by at most 3.", "separate_reactants": {"about": "The zero of every level is the cluster alone at 1 mol/L, and the etchant together with its waters at 1 mol/L, each in the continuum.", "cluster": {"centre": "Si2", "centre's_charge": 1.58, "centre's_neighbours": [{"atoms": "Si2–Si5", "group": "SiH(Si)(Si), which leaves", "length_ang": 2.336, "bond_order": 0.88, "charge": -0.1}, {"atoms": "Si2–O1", "group": "OH", "length_ang": 1.648, "bond_order": 0.77, "charge": -0.91, "hydrogen_bonds_accepted": 0, "angle_from_the_leaving_atom": 106}, {"atoms": "Si2–O3", "group": "OH", "length_ang": 1.649, "bond_order": 0.74, "charge": -0.91, "hydrogen_bonds_accepted": 0, "angle_from_the_leaving_atom": 112}, {"atoms": "Si2–O4", "group": "OH", "length_ang": 1.648, "bond_order": 0.74, "charge": -0.91, "hydrogen_bonds_accepted": 0, "angle_from_the_leaving_atom": 114}], "highest_filled_eV": -9.696, "lowest_empty_eV": 0.729, "imaginary_modes_counted_as_real_per_cm": ["27i"]}, "etchant_with_its_waters": {"molecules": "C₂H₄O₃ + 3 H₂O", "highest_filled_eV": -11.032}}, "mechanism": "oxidation in several steps", "lowest_path_found": [{"point": "the reactants' complex", "molecules": "Si₄H₁₀O₃ + C₂H₄O₃ + 3 H₂O", "free_energy_at_25_C_kJ_per_mol": {"ωB97M-V": 11.5, "PBE0-D3(BJ)": 9.3, "r²SCAN-D4": 7.6, "LC-ωPBE-D3(BJ)": 13.2, "ωB97M-V in C-PCM": 20.3}, "energy_without_thermal_terms_by_ωB97M-V_kJ_per_mol": -54.0, "centre": "Si2", "centre's_charge": 1.56, "centre's_neighbours": [{"atoms": "Si2–Si5", "group": "SiH(Si)(Si), which leaves", "length_ang": 2.342, "bond_order": 0.89, "charge": -0.09}, {"atoms": "Si2–O1", "group": "OH", "length_ang": 1.649, "bond_order": 0.74, "charge": -0.9, "hydrogen_bonds_accepted": 1, "angle_from_the_leaving_atom": 112}, {"atoms": "Si2–O3", "group": "OH", "length_ang": 1.637, "bond_order": 0.8, "charge": -0.93, "hydrogen_bonds_accepted": 0, "angle_from_the_leaving_atom": 108}, {"atoms": "Si2–O4", "group": "OH", "length_ang": 1.656, "bond_order": 0.73, "charge": -0.91, "hydrogen_bonds_accepted": 0, "angle_from_the_leaving_atom": 113}]}, {"point": "saddle 1", "what": "Between the two ends of its descents, Si2–O8 forms and H35 moves from O8 to O15.", "unstable_mode_per_cm": "514i", "that_mode_mostly_changes": ["O8–H35", "O15–H35"], "free_energy_at_25_C_kJ_per_mol": {"ωB97M-V": 65.7, "PBE0-D3(BJ)": 67.5, "r²SCAN-D4": 58.8, "LC-ωPBE-D3(BJ)": 68.1, "ωB97M-V in C-PCM": 72.9}, "energy_without_thermal_terms_by_ωB97M-V_kJ_per_mol": 3.7, "centre": "Si2", "centre's_charge": 1.53, "centre's_neighbours": [{"atoms": "Si2–Si5", "group": "SiH(Si)(Si), which leaves", "length_ang": 2.342, "bond_order": 0.87, "charge": -0.06}, {"atoms": "Si2–O1", "group": "OH", "length_ang": 1.682, "bond_order": 0.69, "charge": -0.87, "hydrogen_bonds_accepted": 1, "angle_from_the_leaving_atom": 120}, {"atoms": "Si2–O3", "group": "OH", "length_ang": 1.681, "bond_order": 0.69, "charge": -0.87, "hydrogen_bonds_accepted": 1, "angle_from_the_leaving_atom": 122}, {"atoms": "Si2–O4", "group": "OH", "length_ang": 1.705, "bond_order": 0.67, "charge": -0.93, "hydrogen_bonds_accepted": 0, "angle_from_the_leaving_atom": 93}, {"atoms": "Si2–O8", "group": "O(O)", "length_ang": 2.149, "bond_order": 0.26, "charge": -0.43, "hydrogen_bonds_accepted": 1, "angle_from_the_leaving_atom": 86}], "other_changing_bonds": [{"atoms": "O8–H35", "length_ang": 1.218, "bond_order": 0.41}, {"atoms": "O15–H35", "length_ang": 1.203, "bond_order": 0.43}]}, {"point": "intermediate 1", "what": "an adduct", "molecules": "Si₄C₂H₁₃O₆⁻ + H₃O⁺ + 2 H₂O", "free_energy_at_25_C_kJ_per_mol": {"ωB97M-V": 60.6, "PBE0-D3(BJ)": 55.9, "r²SCAN-D4": 41.9, "LC-ωPBE-D3(BJ)": 66.7, "ωB97M-V in C-PCM": 63.9}, "energy_without_thermal_terms_by_ωB97M-V_kJ_per_mol": -13.5, "centre": "Si2", "centre's_charge": 1.54, "centre's_neighbours": [{"atoms": "Si2–Si5", "group": "SiH(Si)(Si), which leaves", "length_ang": 2.373, "bond_order": 0.81, "charge": -0.08}, {"atoms": "Si2–O1", "group": "OH", "length_ang": 1.686, "bond_order": 0.69, "charge": -0.88, "hydrogen_bonds_accepted": 1, "angle_from_the_leaving_atom": 122}, {"atoms": "Si2–O3", "group": "OH", "length_ang": 1.772, "bond_order": 0.54, "charge": -0.85, "hydrogen_bonds_accepted": 1, "angle_from_the_leaving_atom": 94}, {"atoms": "Si2–O4", "group": "OH", "length_ang": 1.688, "bond_order": 0.68, "charge": -0.87, "hydrogen_bonds_accepted": 1, "angle_from_the_leaving_atom": 123}, {"atoms": "Si2–O8", "group": "O(O)", "length_ang": 1.849, "bond_order": 0.49, "charge": -0.54, "hydrogen_bonds_accepted": 0, "angle_from_the_leaving_atom": 79}]}, {"point": "saddle 2", "what": "Between the two ends of its descents, H17 moves from O13 to O3.", "unstable_mode_per_cm": "583i", "that_mode_mostly_changes": ["O3–H17", "O13–H17"], "free_energy_at_25_C_kJ_per_mol": {"ωB97M-V": 52.1, "PBE0-D3(BJ)": 47.8, "r²SCAN-D4": 34.5, "LC-ωPBE-D3(BJ)": 56.3, "ωB97M-V in C-PCM": 53.3}, "energy_without_thermal_terms_by_ωB97M-V_kJ_per_mol": -12.7, "note": "By ωB97M-V, with the thermal terms, it lies under a neighbouring minimum, and so is no barrier from that side.", "centre": "Si2", "centre's_charge": 1.53, "centre's_neighbours": [{"atoms": "Si2–Si5", "group": "SiH(Si)(Si), which leaves", "length_ang": 2.365, "bond_order": 0.83, "charge": -0.07}, {"atoms": "Si2–O1", "group": "OH", "length_ang": 1.68, "bond_order": 0.7, "charge": -0.88, "hydrogen_bonds_accepted": 1, "angle_from_the_leaving_atom": 122}, {"atoms": "Si2–O3", "group": "OH₂", "length_ang": 1.825, "bond_order": 0.47, "charge": -0.78, "hydrogen_bonds_accepted": 0, "angle_from_the_leaving_atom": 92}, {"atoms": "Si2–O4", "group": "OH", "length_ang": 1.681, "bond_order": 0.69, "charge": -0.87, "hydrogen_bonds_accepted": 1, "angle_from_the_leaving_atom": 123}, {"atoms": "Si2–O8", "group": "O(O)", "length_ang": 1.828, "bond_order": 0.51, "charge": -0.54, "hydrogen_bonds_accepted": 0, "angle_from_the_leaving_atom": 81}], "other_changing_bonds": [{"atoms": "O3–H17", "length_ang": 1.209, "bond_order": 0.42}, {"atoms": "O13–H17", "length_ang": 1.212, "bond_order": 0.42}]}, {"point": "intermediate 2", "what": "an adduct", "molecules": "Si₄C₂H₁₄O₆ + 3 H₂O", "free_energy_at_25_C_kJ_per_mol": {"ωB97M-V": 43.0, "PBE0-D3(BJ)": 44.3, "r²SCAN-D4": 35.2, "LC-ωPBE-D3(BJ)": 48.1, "ωB97M-V in C-PCM": 48.2}, "energy_without_thermal_terms_by_ωB97M-V_kJ_per_mol": -22.9, "centre": "Si2", "centre's_charge": 1.53, "centre's_neighbours": [{"atoms": "Si2–Si5", "group": "SiH(Si)(Si), which leaves", "length_ang": 2.36, "bond_order": 0.83, "charge": -0.09}, {"atoms": "Si2–O1", "group": "OH", "length_ang": 1.667, "bond_order": 0.73, "charge": -0.91, "hydrogen_bonds_accepted": 0, "angle_from_the_leaving_atom": 123}, {"atoms": "Si2–O3", "group": "OH₂", "length_ang": 1.883, "bond_order": 0.4, "charge": -0.72, "hydrogen_bonds_accepted": 0, "angle_from_the_leaving_atom": 94}, {"atoms": "Si2–O4", "group": "OH", "length_ang": 1.674, "bond_order": 0.7, "charge": -0.89, "hydrogen_bonds_accepted": 1, "angle_from_the_leaving_atom": 119}, {"atoms": "Si2–O8", "group": "O(O)", "length_ang": 1.818, "bond_order": 0.52, "charge": -0.54, "hydrogen_bonds_accepted": 0, "angle_from_the_leaving_atom": 82}]}, {"point": "saddle 3", "what": "Between the two ends of its descents, Si5–O8 forms, Si2–Si5 breaks, O8–O9 breaks and H26 moves from O3 to O14.", "unstable_mode_per_cm": "425i", "that_mode_mostly_changes": ["O8–O9", "Si5–O8"], "free_energy_at_25_C_kJ_per_mol": {"ωB97M-V": 68.3, "PBE0-D3(BJ)": 55.7, "r²SCAN-D4": 27.8, "LC-ωPBE-D3(BJ)": 84.4, "ωB97M-V in C-PCM": 76.3}, "energy_without_thermal_terms_by_ωB97M-V_kJ_per_mol": 2.3, "centre": "Si2", "centre's_charge": 1.61, "centre's_neighbours": [{"atoms": "Si2–Si5", "group": "SiH(Si)(Si), which leaves", "length_ang": 2.433, "bond_order": 0.68, "charge": -0.03}, {"atoms": "Si2–O1", "group": "OH", "length_ang": 1.663, "bond_order": 0.73, "charge": -0.91, "hydrogen_bonds_accepted": 0, "angle_from_the_leaving_atom": 127}, {"atoms": "Si2–O3", "group": "OH₂", "length_ang": 1.816, "bond_order": 0.44, "charge": -0.73, "hydrogen_bonds_accepted": 0, "angle_from_the_leaving_atom": 93}, {"atoms": "Si2–O4", "group": "OH", "length_ang": 1.667, "bond_order": 0.7, "charge": -0.89, "hydrogen_bonds_accepted": 1, "angle_from_the_leaving_atom": 116}, {"atoms": "Si2–O8", "group": "O(O)", "length_ang": 1.747, "bond_order": 0.6, "charge": -0.56, "hydrogen_bonds_accepted": 0, "angle_from_the_leaving_atom": 72}], "other_changing_bonds": [{"atoms": "O3–H26", "length_ang": 1.029, "bond_order": 0.64}, {"atoms": "Si5–O8", "length_ang": 2.515, "bond_order": 0.16}, {"atoms": "O8–O9", "length_ang": 1.632, "bond_order": 0.74}, {"atoms": "O14–H26", "length_ang": 1.52, "bond_order": 0.19}]}, {"point": "the products' complex", "molecules": "Si₄H₁₀O₄ + C₂H₄O₂ + 3 H₂O", "free_energy_at_25_C_kJ_per_mol": {"ωB97M-V": -517.9, "PBE0-D3(BJ)": -498.3, "r²SCAN-D4": -505.9, "LC-ωPBE-D3(BJ)": -509.7, "ωB97M-V in C-PCM": -518.4}, "energy_without_thermal_terms_by_ωB97M-V_kJ_per_mol": -583.8, "centre": "Si2", "centre's_charge": 1.94, "centre's_neighbours": [{"atoms": "Si2–Si5", "group": "SiH(O)(Si)(Si), which leaves", "length_ang": 3.158, "bond_order": 0, "charge": 0.69}, {"atoms": "Si2–O1", "group": "OH", "length_ang": 1.625, "bond_order": 0.77, "charge": -0.94, "hydrogen_bonds_accepted": 0}, {"atoms": "Si2–O3", "group": "O(Si)", "length_ang": 1.623, "bond_order": 0.72, "charge": -1.01, "hydrogen_bonds_accepted": 0}, {"atoms": "Si2–O4", "group": "OH", "length_ang": 1.637, "bond_order": 0.73, "charge": -0.9, "hydrogen_bonds_accepted": 1}, {"atoms": "Si2–O8", "group": "OH", "length_ang": 1.636, "bond_order": 0.75, "charge": -0.91, "hydrogen_bonds_accepted": 0}]}], "barrier": {"at_25_C_kJ_per_mol": {"ωB97M-V": 68.3, "PBE0-D3(BJ)": 67.5, "r²SCAN-D4": 58.8, "LC-ωPBE-D3(BJ)": 84.4, "ωB97M-V in C-PCM": 76.3}, "range_over_the_methods_kJ_per_mol": 25.6, "that_range_as_percent_of_ωB97M-V's_barrier": 37, "by_ωB97M-V_it_runs": "from the separate reactants to saddle 3", "its_parts_by_ωB97M-V_kJ_per_mol": {"energy_in_a_vacuum": -3.2, "the_continuum": 5.5, "zero_point_energy": 7.5, "thermal_enthalpy": -1.8, "minus_T_times_entropy": 60.4}, "the_same_rise_by_the_structures'_B3LYP-D4_kJ_per_mol": 54.8}, "rates": [{"celsius": 25, "barrier_by_ωB97M-V_kJ_per_mol": 68.3, "log10_of_the_rate_per_second_with_1_mol_per_L_of_etchant": {"ωB97M-V": 0.8, "PBE0-D3(BJ)": 1.0, "r²SCAN-D4": 2.5, "LC-ωPBE-D3(BJ)": -2.0, "ωB97M-V in C-PCM": -0.6}, "log10_of_the_dilute_rate_constant_from_the_separate_reactants_by_ωB97M-V_L_per_mol_s": 0.8}, {"celsius": 80, "barrier_by_ωB97M-V_kJ_per_mol": 79.6, "log10_of_the_rate_per_second_with_1_mol_per_L_of_etchant": {"ωB97M-V": 1.1, "PBE0-D3(BJ)": 1.2, "r²SCAN-D4": 2.4, "LC-ωPBE-D3(BJ)": -1.3, "ωB97M-V in C-PCM": -0.1}}], "net_reaction": {"about": "That bond's reaction with the neutral reagent, between separate molecules in the continuum with no explicit water, each at 1 mol/L but for water, which is pure. The path's own products may differ from these, as by taking up water. Against eight measured equilibria, ωB97M-V's net reactions are 28 kJ/mol (109%) too favourable for the four in which HF replaces a borate's OH, and 6 (47%) off on average for the rest.", "smiles": "CC(=O)OO + O[Si](O)(O)[SiH]([SiH3])[SiH3] >> CC(=O)O + O[Si](O)(O)O[SiH]([SiH3])[SiH3]", "free_energy_at_25_C_kJ_per_mol": {"ωB97M-V": -523.0, "PBE0-D3(BJ)": -495.8, "r²SCAN-D4": -503.4, "LC-ωPBE-D3(BJ)": -513.7, "CCSD(T)": -529.7, "ωB97M-V in C-PCM": -522.8}, "energy_without_thermal_terms_by_ωB97M-V_kJ_per_mol": -533.0}, "other_saddles_or_held_points": {"about": "These are the structures' own B3LYP-D4 energies, with no thermal terms, above the reactants' complex. None is on the paths above.", "list": [{"between": ["the products' complex", "intermediate 1"], "is_a_saddle": true, "energy_kJ_per_mol": 43.8, "changing_bonds_ang": ["Si–Si 2.42", "Si–O 1.78", "Si–O 2.58", "O–O 1.59"]}, {"between": ["the reactants' complex", "intermediate 2"], "is_a_saddle": true, "energy_kJ_per_mol": 77.2, "changing_bonds_ang": ["Si–O 2.42", "O–H 1.42", "O–H 1.07"]}]}, "starts_in_the_search": 7571, "series": ["Si(OH)₃ bound to a larger piece of Si or SiGe, in which what changes is the group that leaves", "Si(OH)₃–SiH(SiH₃)₂ with each etchant"], "structures_ang": {"the separate cluster": ["O -1.381 2.218 0.882", "Si -0.405 0.954 1.290", "O -1.230 -0.240 2.071", "O 0.688 1.365 2.454", "Si 0.553 0.209 -0.707", "Si 1.963 -1.601 -0.222", "Si -1.166 -0.459 -2.157", "H -1.867 2.693 1.576", "H -1.973 -0.663 1.614", "H 1.328 2.066 2.258", "H 1.340 1.311 -1.327", "H 3.032 -1.197 0.729", "H 2.603 -2.125 -1.457", "H 1.169 -2.695 0.398", "H -2.000 -1.490 -1.484", "H -2.035 0.695 -2.509", "H -0.618 -1.040 -3.411"], "the reactants' complex": ["O -1.087 1.018 -1.127", "Si 0.117 0.060 -1.721", "O 0.193 -1.397 -0.977", "O -0.360 -0.100 -3.298", "Si 2.213 1.081 -1.508", "Si 1.941 3.383 -1.865", "Si 3.167 0.735 0.608", "O -2.556 -0.439 2.202", "O -1.748 -1.615 2.093", "C -0.431 -1.375 2.267", "C 0.342 -2.657 2.235", "O 0.034 -0.269 2.457", "O -0.658 2.129 1.236", "O -2.126 -2.787 -0.934", "O -3.300 -0.348 -0.324", "H -0.920 1.478 -0.252", "H -0.625 -1.965 -0.949", "H 0.121 -0.734 -3.851", "H 3.127 0.522 -2.544", "H 1.093 3.948 -0.782", "H 1.273 3.649 -3.168", "H 3.247 4.095 -1.855", "H 4.589 1.171 0.600", "H 2.444 1.535 1.630", "H 3.119 -0.698 0.998", "H -2.908 -0.366 1.260", "H 1.303 -2.476 1.736", "H -0.214 -3.456 1.730", "H 0.539 -2.960 3.276", "H -0.466 1.325 1.768", "H 0.168 2.637 1.239", "H -2.167 -3.357 -0.151", "H -2.700 -2.017 -0.716", "H -4.159 0.018 -0.586", "H -2.605 0.231 -0.727"], "saddle 1": ["O 1.516 -0.111 1.108", "Si 0.241 -1.132 0.704", "O 0.677 -2.346 -0.374", "O 0.135 -2.039 2.144", "Si -1.961 -0.350 0.866", "Si -3.314 -2.044 1.760", "Si -1.986 1.464 2.351", "O 0.308 -0.059 -1.157", "O 0.034 1.319 -0.897", "C -0.740 1.896 -1.849", "C -1.093 3.294 -1.442", "O -1.096 1.325 -2.856", "O 2.893 -2.537 -2.012", "O 3.562 1.135 -0.219", "O 2.419 0.041 -2.337", "H 1.777 -0.182 2.039", "H 0.572 -3.236 -0.002", "H 0.935 -2.498 2.444", "H -2.548 0.090 -0.428", "H -4.758 -1.699 1.646", "H -3.102 -3.336 1.052", "H -3.011 -2.255 3.200", "H -1.165 2.595 1.846", "H -3.367 1.969 2.586", "H -1.427 1.040 3.663", "H 2.094 -2.560 -1.432", "H -2.067 3.255 -0.926", "H -0.352 3.718 -0.752", "H -1.195 3.918 -2.339", "H 2.677 -3.104 -2.768", "H 3.454 2.097 -0.163", "H 2.987 0.508 -1.656", "H 2.819 0.757 0.313", "H 2.724 -0.914 -2.339", "H 1.358 -0.019 -1.773"], "intermediate 1": ["O 0.202 0.612 1.544", "Si 0.139 0.607 -0.142", "O -0.626 2.204 -0.217", "O -1.262 -0.062 -0.805", "Si 1.998 1.270 -1.459", "Si 3.990 0.127 -1.001", "Si 1.400 0.878 -3.691", "O 1.059 -0.991 -0.276", "O 0.358 -2.228 0.113", "C 0.586 -2.609 1.378", "C -0.005 -3.960 1.654", "O 1.203 -1.934 2.184", "O -2.834 2.484 0.937", "O -3.869 0.675 -0.575", "O -1.940 1.314 3.047", "H -2.618 2.046 1.836", "H -1.906 2.439 0.434", "H -1.212 -1.016 -0.962", "H 2.245 2.736 -1.308", "H 3.948 -1.251 -1.560", "H 4.232 0.024 0.463", "H 5.169 0.815 -1.598", "H 2.462 1.282 -4.652", "H 1.136 -0.573 -3.890", "H 0.159 1.619 -4.051", "H -0.042 2.934 0.033", "H -0.682 -4.285 0.855", "H -0.532 -3.926 2.618", "H 0.825 -4.679 1.741", "H -3.399 1.812 0.417", "H -1.130 0.993 2.566", "H -2.953 0.319 -0.713", "H -4.360 -0.034 -0.131", "H 0.684 -0.156 1.910", "H -2.425 0.514 3.303"], "saddle 2": ["O 0.225 0.590 1.562", "Si 0.160 0.550 -0.116", "O -0.633 2.194 -0.172", "O -1.259 -0.078 -0.763", "Si 1.968 1.273 -1.459", "Si 3.974 0.151 -1.011", "Si 1.340 0.885 -3.683", "O 1.067 -1.031 -0.257", "O 0.364 -2.254 0.145", "C 0.608 -2.631 1.411", "C 0.018 -3.980 1.695", "O 1.235 -1.952 2.205", "O -2.773 2.526 0.907", "O -3.873 0.746 -0.720", "O -1.949 1.257 3.081", "H -2.621 2.074 1.790", "H -1.701 2.388 0.359", "H -1.236 -1.031 -0.931", "H 2.185 2.742 -1.289", "H 3.944 -1.223 -1.576", "H 4.219 0.048 0.453", "H 5.138 0.861 -1.611", "H 2.392 1.302 -4.651", "H 1.085 -0.567 -3.881", "H 0.091 1.621 -4.021", "H -0.053 2.931 0.077", "H -0.692 -4.291 0.919", "H -0.469 -3.954 2.680", "H 0.847 -4.705 1.739", "H -3.365 1.913 0.381", "H -1.143 0.947 2.595", "H -2.961 0.370 -0.786", "H -4.412 0.045 -0.322", "H 0.713 -0.168 1.941", "H -2.436 0.450 3.309"], "intermediate 2": ["O -0.815 -1.500 1.467", "Si -0.199 -0.603 0.205", "O -1.564 -1.383 -0.833", "O 0.905 -1.339 -0.816", "Si -0.907 1.601 -0.257", "Si 0.910 3.056 -0.526", "Si -2.211 2.330 1.549", "O 1.044 0.272 1.202", "O 1.826 -0.509 2.160", "C 3.000 -0.946 1.675", "C 3.844 -1.541 2.761", "O 3.318 -0.851 0.502", "O -4.000 -1.221 0.155", "O -1.673 -0.882 -3.389", "O 0.977 -0.327 -3.413", "H 1.549 -0.872 -3.975", "H -2.497 -1.313 -0.462", "H 1.828 -1.142 -0.550", "H -1.746 1.644 -1.489", "H 0.496 4.321 -1.197", "H 1.497 3.414 0.792", "H 1.976 2.434 -1.356", "H -1.407 2.284 2.800", "H -2.702 3.723 1.367", "H -3.400 1.453 1.738", "H -1.612 -1.192 -1.828", "H 4.335 -2.445 2.377", "H 3.257 -1.768 3.659", "H 4.623 -0.805 3.019", "H -4.045 -0.524 0.831", "H -4.647 -0.951 -0.518", "H -1.870 -1.685 -3.895", "H -0.719 -0.682 -3.571", "H -0.411 -1.327 2.330", "H 1.043 -0.724 -2.513"], "saddle 3": ["O -2.096 -1.309 -0.331", "Si -0.672 -0.506 -0.024", "O -1.458 1.010 -0.643", "O -0.499 0.176 1.487", "Si 1.244 -0.291 -1.507", "Si 0.613 0.884 -3.445", "Si 2.830 0.991 -0.346", "O 0.354 -1.901 0.208", "O -0.102 -3.052 1.271", "C 0.310 -2.827 2.502", "C 0.121 -4.028 3.392", "O 0.801 -1.769 2.889", "O -3.211 1.007 -2.555", "O -0.524 3.364 -0.355", "O 0.120 2.754 2.188", "H 1.070 2.776 2.382", "H -2.145 0.980 -1.387", "H 0.052 -0.393 2.074", "H 1.913 -1.537 -1.967", "H 1.713 0.867 -4.448", "H 0.300 2.301 -3.124", "H -0.593 0.281 -4.078", "H 4.096 1.120 -1.119", "H 2.309 2.360 -0.094", "H 3.152 0.368 0.966", "H -1.062 1.956 -0.550", "H -0.190 -3.690 4.390", "H 1.099 -4.530 3.482", "H -0.605 -4.739 2.978", "H -2.876 0.529 -3.331", "H -4.024 0.538 -2.306", "H -0.193 3.295 0.580", "H 0.268 3.481 -0.903", "H -2.036 -2.272 -0.257", "H -0.078 1.808 1.982"], "the products' complex": ["O 0.626 -2.341 -0.893", "Si 1.551 -1.558 0.189", "O 0.808 -1.350 1.618", "O 1.928 -0.043 -0.305", "Si -0.557 -1.530 2.540", "Si -2.373 -2.281 1.245", "Si -1.061 0.517 3.583", "O 2.867 -2.515 0.358", "O -1.180 1.522 -0.552", "C -0.539 2.326 0.122", "C -1.098 3.640 0.581", "O 0.711 2.124 0.491", "O -0.905 -0.602 -2.231", "O 0.891 -0.014 -4.230", "O 3.066 0.265 -2.640", "H -0.001 -1.778 -1.421", "H 0.193 -0.246 -3.570", "H 2.390 0.094 -1.191", "H -0.265 -2.540 3.595", "H -2.111 -3.614 0.640", "H -2.681 -1.314 0.161", "H -3.564 -2.390 2.130", "H -1.991 0.269 4.718", "H -1.721 1.454 2.639", "H 0.173 1.162 4.107", "H 3.508 -2.310 1.056", "H -2.191 3.643 0.494", "H -0.789 3.852 1.614", "H -0.682 4.434 -0.062", "H -1.816 -0.856 -2.446", "H 1.096 1.257 0.142", "H 0.952 -0.784 -4.815", "H -0.979 0.165 -1.611", "H 2.311 0.187 -3.281", "H 3.431 1.153 -2.776"]}, "run_times": ["search by a learned potential (OrbMol-v2) plus a model of solvation (35 atoms): 1,013 s on 32 vCPUs (AMD EPYC).", "convergence of saddles, with the descents to their ends, by B3LYP-D4 in C-PCM water, in PySCF, 6 runs (35 atoms): 649 to 1,594 s each on 16 vCPUs (AMD EPYC, Intel Xeon).", "relaxation of the lowest candidates by B3LYP-D4 in C-PCM water, in PySCF, 6 runs (35 atoms): 59 to 953 s each on 16 vCPUs (AMD EPYC).", "vibrations by B3LYP-D4 in C-PCM water, in PySCF, 7 runs (35 atoms): 1,514 to 2,426 s each on 32 vCPUs (AMD EPYC, Intel Xeon).", "def2-TZVPD single points in PySCF, in four functionals in SMD water, and in ωB97M-V also in C-PCM and a vacuum, 8 runs (35 atoms): 1,296 to 2,668 s each on 8 vCPUs (AMD EPYC, Intel Xeon).", "search by a learned potential (OrbMol-v2) plus a model of solvation, 3 runs (17 to 18 atoms): 166 to 634 s each on 16 vCPUs (AMD EPYC).", "relaxation of the lowest candidates by B3LYP-D4 in C-PCM water, in PySCF, 2 runs (17 to 18 atoms): 206 to 372 s each on 8 vCPUs (AMD EPYC).", "vibrations by B3LYP-D4 in C-PCM water, in PySCF, 3 runs (17 to 18 atoms): 214 to 281 s each on 16 vCPUs (AMD EPYC, Intel Xeon).", "relaxation of the lowest candidates by B3LYP-D4 in C-PCM water, in PySCF, 3 runs (8 to 18 atoms): 30 to 246 s each on 4 vCPUs (AMD EPYC).", "search by a learned potential (OrbMol-v2) plus a model of solvation, 2 runs (8 to 9 atoms): 22 to 279 s each on 4 vCPUs (AMD EPYC).", "vibrations by B3LYP-D4 in C-PCM water, in PySCF, 2 runs (8 to 9 atoms): 50 to 58 s each on 4 vCPUs (AMD EPYC).", "def2-TZVPD single points in PySCF, in four functionals in SMD water, and in ωB97M-V also in C-PCM and a vacuum, 5 runs (8 to 18 atoms): 44 to 373 s each on 4 vCPUs (AMD EPYC)."]}